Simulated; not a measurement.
{"formula": "K2NbCl6", "space_group": "P4/mnc", "property": "band gap", "method": {"name": "HSE06, without phonons or spin–orbit coupling", "program": "dft", "known_error": "In our one test on a magnet of a 4d or 5d metal HSE06's gap was about 2 eV wider than the measured one, and in 44 magnetic insulators of 3d metals it missed by 0.7 eV on average."}, "notes": ["An atomic sphere holds only a third to three quarters of a 4d or 5d ion's spin.", "The remaining notes are on the crystal's structure and ground state.", "r²SCAN+rVV10 can choose the wrong magnetic order, or give one to a crystal that really has none."], "caution": "The crystal's structure or ground state is in some doubt; see the notes after the results.", "structure": {"cell": {"a": 6.758, "c": 10.37}, "sites": [["K", "4d", 0, 0.5, 0.25], ["Nb", "2a", 0, 0, 0], ["Cl", "4e", 0, 0, 0.2363], ["Cl", "8h", 0.1974, 0.2962, 0]], "relaxed_in": "r²SCAN+rVV10", "starting_structure": "a calculated one from the Materials Project"}, "values": {"band_gap_eV": 1.4, "gap_type": "direct", "valence_top_at": "Γ", "conduction_bottom_at": "Γ", "least_direct_gap_eV": 1.4, "sizes_of_the_largest_moments_within_atomic_spheres_μB": {"Nb": 0.64}}, "ground_state": {"method": "r²SCAN+rVV10", "program": "dft", "energy_above_hull_meV_per_atom": 0, "band_gap_eV": 0.25, "magnetic_order": "ferromagnetic", "kind_of_order_is_decided_in_this_method": false}, "notes_on_the_results": {"notes": ["Both edges belong to the majority spin.", "The remaining notes are on the crystal's structure and ground state.", "The magnetic order is undecided, since the lowest states are too close to rank with confidence.", "A distortion to a lower symmetry strains the crystal by up to 0.5% and shifts atoms by up to 0.01 Å, which is averaged out in the structure that is given."]}, "run_times": {"this_property": ["HSE06 single point with band energies, 2 runs (18 atoms, 18 k-points, spin-polarised): 81 s (bands at 6 k-points) and 1.8 min (bands at 7 k-points) on 16 vCPUs (AMD EPYC)."]}}